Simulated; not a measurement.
{"formula": "PrLuSe3", "space_group": "Cmcm", "property": "relaxed structure and ground state", "method": {"name": "r²SCAN+D3", "program": "our DFT code", "in_general": "The crystal is relaxed with density functional theory in our DFT code, a plane-wave PAW code, using r²SCAN+D3, with spin. That is r²SCAN, a meta-GGA functional, with the D3(BJ) correction for dispersion forces. DFT starts from a learned potential's guess (PET-MAD or PET-OMat) where that lies near the starting structure, and from the starting structure too where the guess goes far. A few collinear magnetic orders are tried wherever a moment survives, and the relaxation keeps the starting symmetry unless such an order lowers it. All this is at 0 K, for perfectly ordered crystals, without zero-point energy, spin–orbit coupling or a Hubbard U. D3 adds an attraction between pairs of atoms, whose strength goes by their elements and their numbers of neighbours. It is used with Becke–Johnson damping and without its three-body term. D4 has one, but its pair terms differ too, since they depend on charges and have other fitted numbers. In the binding between layers, chains or molecules, that difference outweighed the triples in about half of 38 crystals that we compared. For some elements the pairs' strength can change abruptly with the number of neighbours, which put steps of up to 75 meV per atom in the energies of their measured crystals as we scaled the cells. Such steps turned up with Cr, Mn, Fe, Co, Ni, Ge, Mo, Tc, Ru, Pd, In, Sn, W, Re, Tl and Pb, though seldom with some of them.", "caveats": ["Holding 4f in the core leaves false steps in formation energy. Beyond La's own error against measurement, our sesquioxides in plain r²SCAN are bound too weakly by 0.4 eV for each Pr, 0.25 for Nd and 0.1 for Sm, and too strongly by up to 0.1 for Tb to Er and 0.2 for Tm.", "The steps are smaller in alloys. The energy above competing phases mostly cancels these steps. A frozen 4f shell overstates the lanthanides' contraction. In our r²SCAN tests against measured cells, insulators' volumes were typically 2% too large with Pr or Nd and 1 to 2% too small with Dy to Tm, against 0.5% too large with Y, La or Lu.", "Our PAW files hold the 4f electrons of Pr in the core, as those of a trivalent ion, so its 4f moments and levels are left out unless a method treats that shell by name."]}, "notes": ["Pr is calculated as trivalent, with its 4f electrons held in the core, so their moment and levels are left out. Its PAW file is pslibrary's, regenerated by Quantum ESPRESSO 7.5's atomic code with an added f projector that was set by agreement with VASP.", "Holding 4f in the core leaves false steps in formation energy. Beyond La's own error against measurement, our sesquioxides in plain r²SCAN are bound too weakly by 0.4 eV for each Pr, 0.25 for Nd and 0.1 for Sm, and too strongly by up to 0.1 for Tb to Er and 0.2 for Tm. Gd's and Lu's, with 4f in the valence, are 0.15 and 0.2 too weak on that scale. The steps are smaller in alloys. The energy above competing phases mostly cancels these steps. A frozen 4f shell overstates the lanthanides' contraction. In our r²SCAN tests against measured cells, insulators' volumes were typically 2% too large with Pr or Nd and 1 to 2% too small with Dy to Tm, against 0.5% too large with Y, La or Lu."], "structure": {"cell": {"a": 4.017, "b": 13.023, "c": 9.919}, "sites": [["Pr", "4c", 0, 0.2521, 0.25], ["Lu", "4a", 0, 0, 0], ["Se", "4c", 0, 0.9161, 0.25], ["Se", "8f", 0, 0.3573, 0.5614]], "relaxed_in": "r²SCAN+D3", "starting_structure": "a measured one from the Crystallography Open Database", "before_relaxation": {"space_group": "Cmcm", "cell": {"a": 4.005, "b": 12.996, "c": 9.865}, "sites": [["Pr", "4c", 0, 0.2518, 0.25], ["Lu", "4a", 0, 0, 0], ["Se", "4c", 0, 0.9135, 0.25], ["Se", "8f", 0, 0.3562, 0.5623]]}}, "values": {"volume_Å3_per_atom": 25.95, "density_g_per_cm3": 7.08, "formation_energy_eV_per_atom": -2.188, "band_gap_eV": 0.71, "least_direct_gap_eV": 1.18, "magnetic_order_without_4f_moments": "none"}, "measured": ["Measured at 193 K: a = 4.005 Å, b = 12.996 Å and c = 9.865 Å (Jin et al., Inorganic Chemistry, 2007; COD 4338939). The relaxed volume is 1.1% larger. In the measured cell, the relaxed fractional coordinates put every atom within 0.04 Å of its measured place."], "notes_on_the_results": {"notes": ["Relaxed PrLuSe₃: space group Cmcm, 10 atoms in the primitive cell, 25.95 Å³ per atom, 7.08 g/cm³", "Neighbours: Pr has 8 Se (2 at 2.93, 4 at 3.09 and 2 at 3.38 Å). Lu has 6 Se (2 at 2.71 and 4 at 2.80 Å) [LuSe₆ octahedron, angles 86 to 94°]. Se1 has 2 Lu at 2.71 Å and 2 Pr at 2.93 Å. Se2 has 2 Lu at 2.80 Å (92° apart) and 3 Pr (2 at 3.09 and 1 at 3.38 Å).", "Formation energy: −2.188 eV per atom, from double hcp Pr (space group P6_3/mmc), hcp Lu (space group P6_3/mmc, ferromagnetic in r²SCAN+D3, unlike the real metal; the moments lower it by about 25 meV per atom) and trigonal Se (space group P3_121).", "Magnetism: no moments survive from a start with parallel spins. Pr's 4f moment is left out, since its 4f electrons are held in the core.", "Band gap (r²SCAN+D3): 0.71 eV, indirect, from Γ to the zone-boundary point k = (0, 1, 0). The least direct gap is 1.18 eV, at a point near k = (0, 0.67, 0). Here k is in the reciprocal axes of the conventional cell."]}, "run_times": {"this_calculation": ["Our DFT code, r²SCAN+D3 single point, 3 runs (10 atoms): from 10 s (48 k-points, spin-polarised) to 38 s (192 k-points) on 4 vCPUs, summing to 60 s.", "Our DFT code, r²SCAN+D3 relaxation (10 atoms, 80 k-points, 5 steps): 13 s on 4 vCPUs (AMD EPYC).", "Our DFT code, r²SCAN+D3 single point with band energies (10 atoms, 96 k-points, bands at 100 k-points): 7 s on 16 vCPUs (AMD EPYC).", "Our DFT code, r²SCAN+D3 single point with band energies (10 atoms, 96 k-points, bands at 15 k-points): 24 s on 4 vCPUs (Intel Xeon).", "s-dftd3, D3 dispersion energies at several volumes (10 atoms): 1 s on 4 vCPUs (AMD EPYC).", "Together these used 8.4 vCPU-minutes."]}}